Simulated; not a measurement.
{"series": "A molecule breaks one of a surface atom's bonds (the etchant: HF; the proton's relay: NH₃; the atom's end groups: F₂; the atom's bonds to the solid: 2; the kind of bond: one to the solid)", "what_changes": "the surface and its site", "about": "These values are gathered from the members' own records, and the series may have further members that aren't given here. A pair of members is compared in the methods that have both. The methods disagree on it if two put it in opposite orders, each by more than any stated margin, and it's otherwise too close to tell if one is within that margin. Signs are counted likewise. A percentage is null where the mean size is within the margin. Agreement between methods doesn't show that they're right.", "quantities": [{"quantity": "the adsorption energy, in eV", "methods_and_checks": ["Plane-wave PAW DFT on slabs in the DFT code, with no zero-point terms. A learned potential proposed the structures, r²SCAN+rVV10 converged them, and any other method is a single point on those. Where 17 saddles from the same search were set against experiments, mostly for small molecules on silicon and metals, r²SCAN+rVV10's energy from the gas was off by 0.38 eV on average (70% of their mean size), and too low in 16. Against seven measured activation energies of eliminations from silanes, halodisilanes and germanes in the gas, r²SCAN+rVV10 with zero-point terms was off by 0.18 eV on average (8%), and missed our mark on the changes between like reactions (0.28 eV off, or about 100% of their mean size). On those molecules ωB97M-V (7%) and CCSD(T) (5%) met our marks. The highest step of one atom's removal didn't predict the measured activation energies of eight whole etches of Si and SiO₂, and missed our mark. Three of those, all by halogens or their atoms, had a stage for which no path to a stable product was found, and the other five were off by 0.8 eV on average (about 80%). RPBE has no dispersion term, so can put a state that dispersion binds, as it does a large adsorbed molecule, far too high. The methods' agreement is therefore also counted without it. A value “on a cluster” is a hybrid's on the slab, corrected to the named method on a cluster that is cut from it, and so isn't independent of that hybrid's."], "members": [{"member": "amorphous SiO₂ with 4.1 OH per nm²; site 2; (*O)₂SiF₂; bond to *O (a back bond)", "note": "Its own record lists a doubt. Its path starts with one bond already parted, for which no saddle was located. In its adsorbed complex a proton is shared or has passed to a base.", "r²SCAN+rVV10": -1.66, "CCSD(T) on a cluster": -1.32, "HSE06-D3(BJ)": -1.54, "rev-vdW-DF2": -1.59, "RPBE": -0.98, "ωB97M-V": -1.41}, {"member": "α-quartz SiO₂(0001) with 9.7 geminal silanols per nm²; site 1; (*O)₂SiF₂; bond to *O (a back bond)", "note": "Its own record lists a doubt. Its path starts with one bond already parted, for which no saddle was located.", "r²SCAN+rVV10": -1.56, "CCSD(T) on a cluster": -1.28, "HSE06-D3(BJ)": -1.49, "rev-vdW-DF2": -1.53, "RPBE": -1.03, "ωB97M-V": -1.34}], "agreement": {"margin": 0.03, "all methods but CCSD(T) on a cluster and RPBE": {"on_each_member's_sign": {"agree": 2, "disagree": 0}, "on_each_pair's_order": {"agree": 1, "disagree": 0}}, "all methods": {"on_each_member's_sign": {"agree": 2, "disagree": 0}, "on_each_pair's_order": {"agree": 0, "disagree": 1}}, "HSE06-D3(BJ) against r²SCAN+rVV10": {"on_each_member's_sign": {"agree": 2, "disagree": 0}, "on_each_pair's_order": {"agree": 1, "disagree": 0}, "mean_difference": 0.095, "mean_absolute_difference_as_percent_of_the_mean_size": 5.9, "mean_absolute_difference_in_changes_between_members_as_percent_of_their_mean_size": 50.0}, "rev-vdW-DF2 against r²SCAN+rVV10": {"on_each_member's_sign": {"agree": 2, "disagree": 0}, "on_each_pair's_order": {"agree": 1, "disagree": 0}, "mean_difference": 0.05, "mean_absolute_difference_as_percent_of_the_mean_size": 3.1, "mean_absolute_difference_in_changes_between_members_as_percent_of_their_mean_size": 40.0}, "ωB97M-V against r²SCAN+rVV10": {"on_each_member's_sign": {"agree": 2, "disagree": 0}, "on_each_pair's_order": {"agree": 1, "disagree": 0}, "mean_difference": 0.235, "mean_absolute_difference_as_percent_of_the_mean_size": 14.6, "mean_absolute_difference_in_changes_between_members_as_percent_of_their_mean_size": 30.0}, "CCSD(T) on a cluster against r²SCAN+rVV10": {"on_each_member's_sign": {"agree": 2, "disagree": 0}, "on_each_pair's_order": {"agree": 1, "disagree": 0}, "mean_difference": 0.31, "mean_absolute_difference_as_percent_of_the_mean_size": 19.3, "mean_absolute_difference_in_changes_between_members_as_percent_of_their_mean_size": 60.0}, "RPBE against r²SCAN+rVV10": {"on_each_member's_sign": {"agree": 2, "disagree": 0}, "on_each_pair's_order": {"agree": 0, "disagree": 1}, "mean_difference": 0.605, "mean_absolute_difference_as_percent_of_the_mean_size": 37.6, "mean_absolute_difference_in_changes_between_members_as_percent_of_their_mean_size": 150.0}}}, {"quantity": "the reaction energy, in eV", "methods_and_checks": ["Plane-wave PAW DFT on slabs in the DFT code, with no zero-point terms. A learned potential proposed the structures, r²SCAN+rVV10 converged them, and any other method is a single point on those. Where 17 saddles from the same search were set against experiments, mostly for small molecules on silicon and metals, r²SCAN+rVV10's energy from the gas was off by 0.38 eV on average (70% of their mean size), and too low in 16. Against seven measured activation energies of eliminations from silanes, halodisilanes and germanes in the gas, r²SCAN+rVV10 with zero-point terms was off by 0.18 eV on average (8%), and missed our mark on the changes between like reactions (0.28 eV off, or about 100% of their mean size). On those molecules ωB97M-V (7%) and CCSD(T) (5%) met our marks. The highest step of one atom's removal didn't predict the measured activation energies of eight whole etches of Si and SiO₂, and missed our mark. Three of those, all by halogens or their atoms, had a stage for which no path to a stable product was found, and the other five were off by 0.8 eV on average (about 80%). RPBE has no dispersion term, so can put a state that dispersion binds, as it does a large adsorbed molecule, far too high. The methods' agreement is therefore also counted without it. A value “on a cluster” is a hybrid's on the slab, corrected to the named method on a cluster that is cut from it, and so isn't independent of that hybrid's."], "members": [{"member": "amorphous SiO₂ with 4.1 OH per nm²; site 2; (*O)₂SiF₂; bond to *O (a back bond)", "note": "Its own record lists a doubt. In its adsorbed complex a proton is shared or has passed to a base. It's to the lowest product found, which is at another bond or site than the path. The path's own is -0.32 eV in r²SCAN+rVV10.", "r²SCAN+rVV10": -0.53, "CCSD(T) on a cluster": -0.45, "HSE06-D3(BJ)": -0.48, "rev-vdW-DF2": -0.53, "RPBE": -0.57, "ωB97M-V": -0.48}, {"member": "α-quartz SiO₂(0001) with 9.7 geminal silanols per nm²; site 1; (*O)₂SiF₂; bond to *O (a back bond)", "note": "Its own record lists a doubt. It's to the lowest product found, which is at another bond or site than the path. The path's own is -0.09 eV in r²SCAN+rVV10.", "r²SCAN+rVV10": -0.45, "CCSD(T) on a cluster": -0.3, "HSE06-D3(BJ)": -0.27, "rev-vdW-DF2": -0.29, "RPBE": 0.11, "ωB97M-V": -0.37}], "agreement": {"margin": 0.03, "all methods but CCSD(T) on a cluster and RPBE": {"on_each_member's_sign": {"agree": 2, "disagree": 0}, "on_each_pair's_order": {"agree": 1, "disagree": 0}}, "all methods": {"on_each_member's_sign": {"agree": 1, "disagree": 1}, "on_each_pair's_order": {"agree": 1, "disagree": 0}}, "HSE06-D3(BJ) against r²SCAN+rVV10": {"on_each_member's_sign": {"agree": 2, "disagree": 0}, "on_each_pair's_order": {"agree": 1, "disagree": 0}, "mean_difference": 0.115, "mean_absolute_difference_as_percent_of_the_mean_size": 23.5, "mean_absolute_difference_in_changes_between_members_as_percent_of_their_mean_size": 162.5}, "rev-vdW-DF2 against r²SCAN+rVV10": {"on_each_member's_sign": {"agree": 2, "disagree": 0}, "on_each_pair's_order": {"agree": 1, "disagree": 0}, "mean_difference": 0.08, "mean_absolute_difference_as_percent_of_the_mean_size": 16.3, "mean_absolute_difference_in_changes_between_members_as_percent_of_their_mean_size": 200.0}, "ωB97M-V against r²SCAN+rVV10": {"on_each_member's_sign": {"agree": 2, "disagree": 0}, "on_each_pair's_order": {"agree": 1, "disagree": 0}, "mean_difference": 0.065, "mean_absolute_difference_as_percent_of_the_mean_size": 13.3, "mean_absolute_difference_in_changes_between_members_as_percent_of_their_mean_size": 37.5}, "CCSD(T) on a cluster against r²SCAN+rVV10": {"on_each_member's_sign": {"agree": 2, "disagree": 0}, "on_each_pair's_order": {"agree": 1, "disagree": 0}, "mean_difference": 0.115, "mean_absolute_difference_as_percent_of_the_mean_size": 23.5, "mean_absolute_difference_in_changes_between_members_as_percent_of_their_mean_size": 87.5}, "RPBE against r²SCAN+rVV10": {"on_each_member's_sign": {"agree": 1, "disagree": 1}, "on_each_pair's_order": {"agree": 1, "disagree": 0}, "mean_difference": 0.26, "mean_absolute_difference_as_percent_of_the_mean_size": 61.2, "mean_absolute_difference_in_changes_between_members_as_percent_of_their_mean_size": 750.0}}}]}